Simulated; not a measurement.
{"formula": "Sr6N3ClF2", "space_group": "P-3m1", "property": "effective masses", "method": {"name": "r²SCAN without spin–orbit coupling or phonons, as the bare bands' conductivity masses, averaged over each edge's carriers at 300 K", "program": "The DFT code and BoltzTraP2 26.3.1", "known_error": "We have no test on bands as narrow as its holes', whose masses depend strongly on the functional, and whose real carriers often hop as small polarons, while in our tests the electrons' masses of 12 semiconductors were 8% off HSE06's."}, "notes": ["A carrier's mass is the harmonic mean over directions.", "The distance to the next band is the least at one k-point, among the states within 0.1 eV of the edge.", "Values are capped at 50 mₑ. A heavier mass is only rough, and the interpolation's noise can make it far too light.", "The remaining notes are on the crystal's structure and ground state.", "The gap in r²SCAN is typically 20 to 30% too narrow, by our tests."], "structure": {"cell": {"a": 3.812, "c": 19.246}, "sites": [["Sr", "2c", 0, 0, 0.2445], ["Sr", "2d", "1/3", "2/3", 0.0705], ["Sr", "2d", "1/3", "2/3", 0.6144], ["N", "1a", 0, 0, 0], ["N", "2d", "1/3", "2/3", 0.3152], ["Cl", "1b", 0, 0, 0.5], ["F", "2d", "1/3", "2/3", 0.8424]], "relaxed_in": "r²SCAN", "starting_structure": "a calculated one, made by putting other elements into a structure from the Materials Project or the Crystallography Open Database and relaxing it with the learned potential PET-OMat"}, "values": {"electron_mass_mₑ": 0.45, "electron_masses_by_direction_mₑ": {"in the ab plane": 0.39, "along c": 0.62}, "electron_density_of_states_mass_mₑ": 0.43, "effective_density_of_conduction_states_at_300_K_per_cm3": 7e+18, "conduction_bottom_at": "Γ", "distance_to_the_next_conduction_band_eV": 0.38, "hole_mass_mₑ": 9.1, "hole_masses_by_direction_mₑ": {"in the ab plane": 6.2, "along c": "over 50"}, "hole_density_of_states_mass_mₑ": 18, "effective_density_of_valence_states_at_300_K_per_cm3": 2e+21, "valence_top_at": "M", "distance_to_the_next_valence_band_eV": 0.0}, "ground_state": {"method": "r²SCAN", "program": "dft", "energy_above_hull_meV_per_atom": 3, "magnetic_order": "none"}, "notes_on_the_results": {"notes": ["Holes, whose edge lies at M: 6.18 mₑ in the ab plane and 140 along c, with a harmonic mean of 9.07. Their density-of-states mass, with all bands and valleys, is 18.3 mₑ. At the edge's own wavevector, the next band lies 0.03 eV lower. Among the states within 0.1 eV of the edge, that vertical distance falls to zero."]}, "run_times": {"this_property": ["r²SCAN single point with band energies, 2 runs (12 atoms, 36 k-points): 7 s (bands at 3 k-points) and 16 s (bands at 38 k-points) on 4 vCPUs (Intel Xeon).", "r²SCAN single point with band energies, 4 runs (12 atoms, 36 k-points): from 11 s (bands at 134 k-points) to 22 s (bands at 147 k-points) on 16 vCPUs (Intel Xeon), summing to 61 s.", "BoltzTraP2, band interpolation and Boltzmann transport (12 atoms, 11 bands, 286 irreducible k-points): 19 s on 4 vCPUs (AMD EPYC).", "Together these used 19 vCPU-minutes."]}}